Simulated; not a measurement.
{"formula": "Au4InBi", "space_group": "F-43m", "property": "electric field gradients and quadrupole couplings", "method": {"name": "r²SCAN", "program": "dft", "known_error": "These runs use's own PAW data, which differ from the ground state's."}, "notes": ["The gradients are for atoms at rest. Vzz is the tensor's principal value of largest size. A coupling is the size of eQVzz/h, for the isotope's tabulated quadrupole moment Q (Stone, IAEA, INDC(NDS)-0833, 2021).", "Spin–orbit coupling is left out, which can move the gradients at and beside Au, In and Bi. In our tests it moved some heavy elements' by next to nothing, and Bi's in Bi₂Se₃ by over half."], "values": {"sites": {"Au": {"Vzz_1e21_V_per_m2": -25.4, "asymmetry": 0.0, "Vzz_axis": "along ⟨111⟩", "isotope": "197Au", "quadrupole_coupling_size_MHz": 336, "highest_NQR_line_MHz": 168}, "In": {"Vzz_1e21_V_per_m2": 0.0}, "Bi": {"Vzz_1e21_V_per_m2": 0.0}}}, "structure": {"cell": {"a": 7.95}, "sites": [["Au", "16e", 0.6251, 0.6251, 0.6251], ["In", "4a", 0, 0, 0], ["Bi", "4c", 0.25, 0.25, 0.25]], "relaxed_in": "r²SCAN", "starting_structure": "a calculated one from the Alexandria database"}, "ground_state": {"method": "r²SCAN", "program": "dft", "energy_above_hull_meV_per_atom": 88, "magnetic_order": "none"}, "notes_on_the_results": {"notes": ["Among the atoms of Au, Vzz lies along 4 different directions.", "By Löwdin's projections in the DFT code, Au's d orbitals hold 9.74 electrons, and dxy + dx²−y² − (dxz + dyz)/2 − dz² is +0.01, with z along the axis of Vzz. These counts move charge from anions to cations, so they compare only between sites with like neighbours, and to about 0.03 electron. A positive imbalance makes Vzz more positive, but uneven p orbitals, which aren't counted, often outweigh it.", "The gradient at Au is less sure than the known error says. Those of linear gold(I) were 11 to 38% too small, and those of square-planar gold(III) up to 1.9 mm/s off, most of all where the measured one is near zero."]}, "run_times": {"this_property": ["r²SCAN single point with electric field gradients (6 atoms, 15×15×15 k-mesh): 62 s on 4 vCPUs (Intel Xeon).", "r²SCAN single point with electric field gradients on a coarser k-mesh as a check (6 atoms, 12×12×12 k-mesh): 30 s on 4 vCPUs (Intel Xeon).", "r²SCAN single point (6 atoms, 9×9×9 k-mesh): 12 s on 4 vCPUs (Intel Xeon).", "Together these used 6.9 vCPU-minutes."]}}